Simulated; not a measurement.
{"formula": "BaZrO3", "space_group": "Pm-3m", "property": "an insulator's band gap by Slater's half-occupation idea, a semilocal stand-in for GW", "method": {"name": "the DFT-1/2 method, starting from the crystal as relaxed in r²SCAN", "program": "VASP 6.6.1; Quantum ESPRESSO 7.5 for the free atoms' tabulated potentials", "run_in": "PBEsol-1/2", "in_general": "Ferreira, Marques and Teles's method (2008) adds to PBEsol the change in an atom's potential on losing half an electron, cut off to give the widest gap. It is self-consistent, without spin–orbit coupling. Against Tran and Blaha's measured gaps (2017), ours average 0.3 eV too wide for 32 semiconductors (at worst 1.0), and too narrow for five wide-gap oxides (0.5), seven wide-gap halides (1.0), and copper(I) oxide and halides (0.9). Quantum ESPRESSO's atomic code gives that change in the potential, and VASP the levels. Our own scripts trim the change, add it to the PAW data, choose the shells and radii, and find the band edges.", "caveats": ["Its base functional and its rule for d shells were kept here partly because the alternatives overshot measured gaps further, and this crystal may have been among those compared."]}, "structure": {"cell": {"a": 4.205}, "sites": [["Ba", "1a", 0, 0, 0], ["Zr", "1b", 0.5, 0.5, 0.5], ["O", "3c", 0, 0.5, 0.5]], "relaxed_in": "r²SCAN", "starting_structure": "a measured one from the Crystallography Open Database"}, "values": {"band_gap_in_PBEsol-1/2_in_eV": 5.41, "excess_of_the_least_direct_gap_over_the_band_gap_in_PBEsol-1/2_in_eV": 0.27}, "notes_on_the_results": {"notes": ["Band gap in PBEsol-1/2, by VASP, on the structure that r²SCAN gave: 5.41 eV, indirect, from R to Γ. The least direct gap is 5.68 eV, at Γ.", "In plain PBEsol, the valence top's projection on the atoms' orbitals is 100% O p. Half an electron was taken from O 2p.", "The radius was scanned on a coarser k-mesh, where plain PBEsol gives a gap of 3.12 eV. With O 2p's potential cut off at 1.24, 1.45 and 1.70 Å, the gap is 5.13, 5.41 and 5.18 eV, so 1.46 Å was taken, at the peak of a curve through those.", "With the correction, the projection is 100% O p at the valence top, and 90% Zr d at the conduction bottom.", "Band gap in r²SCAN itself, by our DFT code in the ground state: 3.73 eV, indirect, from R to Γ."]}, "run_times": {"this_calculation": ["VASP, PBEsol-1/2 ground state and band-edge search, with the coarser runs that choose the correction (5 atoms, 128 k-points): 45 s on 16 vCPUs (Intel Xeon)."]}}